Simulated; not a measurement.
{"formula": "C9H11O3N", "space_group": "P1", "property": "effective masses", "method": {"name": "r²SCAN+rVV10 without spin–orbit coupling or phonons, as the bare bands' conductivity masses, averaged over each edge's carriers at 300 K", "program": "The DFT code and BoltzTraP2 26.3.1"}, "notes": ["A carrier's mass is the harmonic mean over directions.", "The distance to the next band is the least at one k-point, among the states within 0.1 eV of the edge.", "Values are capped at 50 mₑ. A heavier mass is only rough, and the interpolation's noise can make it far too light.", "Coordinates of k are in the reciprocal axes of the conventional cell.", "The remaining notes are on the crystal's structure and ground state.", "In a crystal of molecules, the gap in r²SCAN+rVV10 was typically 35 to 45% narrower than by G₀W₀ in our tests."], "caution": "Some of these results are doubtful; see the notes after them.", "structure": {"cell": {"a": 4.741, "b": 6.445, "c": 7.276, "alpha": 92.09, "beta": 105.5, "gamma": 95.79}, "sites": [["C", "1a", 0, 0, 0], ["C", "1a", -0.0072, 0.6215, 0.9376], ["C", "1a", 0.0556, 0.2976, 0.4709], ["C", "1a", 0.0962, 0.0715, 0.2089], ["C", "1a", 0.2876, 0.2108, 0.596], ["C", "1a", 0.321, 0.9828, 0.334], ["C", "1a", 0.4151, 0.0516, 0.5261], ["C", "1a", 0.7282, 0.5585, 0.4318], ["C", "1a", 0.9623, 0.2285, 0.2788], ["H", "1a", 0.1885, 0.0078, 0.9405], ["H", "1a", 0.3051, 0.4054, 0.8146], ["H", "1a", 0.427, 0.8626, 0.2793], ["H", "1a", 0.5965, 0.9879, 0.6231], ["H", "1a", 0.5404, 0.4526, 0.3467], ["H", "1a", 0.6392, 0.7571, 0.9602], ["H", "1a", 0.6534, 0.6611, 0.5265], ["H", "1a", 0.7825, 0.2945, 0.1825], ["H", "1a", 0.8292, 0.6515, 0.3381], ["H", "1a", 0.8454, 0.1014, 0.9215], ["H", "1a", 0.8462, 0.4743, 0.9055], ["O", "1a", 0.2584, 0.6266, 0.9447], ["O", "1a", 0.3925, 0.2807, 0.782], ["O", "1a", 0.9408, 0.4481, 0.5537], ["N", "1a", 0.8558, 0.7857, 0.9628]], "relaxed_in": "r²SCAN+rVV10", "starting_structure": "a measured one from the Crystallography Open Database"}, "values": {"electron_mass_mₑ": 2.8, "electron_masses_by_direction_mₑ": {"at 30° from the normal to the bc plane": 1.8, "at 3° from [11−1]": 2.3, "at 11° from [111]": 11}, "electron_density_of_states_mass_mₑ": 3.9, "effective_density_of_conduction_states_at_300_K_per_cm3": 1.9e+20, "conduction_bottom_at": "zone-boundary point k = (0, 0.5, 0)", "distance_to_the_next_conduction_band_eV": 0.19, "hole_mass_mₑ": 13, "hole_masses_by_direction_mₑ": {"at 3° from b": 5.2, "at 15° from the normal to the ab plane": 43, "at 16° from a": "over 50"}, "hole_density_of_states_mass_mₑ": 16, "effective_density_of_valence_states_at_300_K_per_cm3": 1.6e+21, "valence_top_at": "zone-boundary point k = (−0.5, 0.5, 0.5)", "distance_to_the_next_valence_band_eV": 0.78}, "ground_state": {"method": "r²SCAN+rVV10", "program": "dft", "energy_above_hull_meV_per_atom": 194, "magnetic_order": "none"}, "notes_on_the_results": {"notes": ["Holes, whose edge lies at the zone-boundary point k = (−0.5, 0.5, 0.5): 5.15 mₑ at 3° from b, 42.7 at 15° from the normal to the ab plane and 110 at 16° from a, with a harmonic mean of 13.3. Their density-of-states mass, with all bands and valleys, is 16.2 mₑ. At the edge's own wavevector, the next band lies 0.85 eV lower. Among the states within 0.1 eV of the edge, that vertical distance falls to about 0.78 eV."], "on_the_method": {"known_error": "We have no test on crystals of molecules or on bands as narrow as its holes', whose masses depend strongly on the functional, and whose real carriers often hop as small polarons."}}, "run_times": {"this_property": ["r²SCAN+rVV10 single point with band energies, 6 runs (24 atoms, 45 k-points): from 3 s (bands at 2 k-points) to 21 s (bands at 320 k-points) on 16 vCPUs, summing to 79 s.", "BoltzTraP2, band interpolation and Boltzmann transport (24 atoms, 3 bands, 458 irreducible k-points): 10 s on 4 vCPUs (Intel Xeon).", "Together these used 22 vCPU-minutes."]}}